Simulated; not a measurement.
{"formula": "Hg2ZnS3", "space_group": "Cmc2_1", "property": "point defect", "of": {"defect": "Li on Zn's site"}, "method": {"name": "r²SCAN supercell at one k-point, searched from several starting structures in PBEsol, corrected for its size, and set against HSE06's band edges", "program": "VASP 6.6.1, with our DFT code for the band edges and the permittivity, and pydefect 0.10.1 for the correction", "known_error": "Twenty-four acceptors' levels were 0.26 eV from measured ones on average, and mostly too deep; formation energies were 0.5 eV off for Schottky and Frenkel pairs, nearly all in halides, and a like calculation of neutral oxygen vacancies was 0.8 eV off."}, "notes": ["Charges from +1 to −1 were calculated, in a supercell of 48 atoms whose images lie 9.7 Å apart. There, at one mean-value k-point, away from Γ, VASP relaxed nine defect structures with PBEsol, and then, with r²SCAN, the best at each charge that the defect held. A relaxation stops, often at its first step in the second functional, once it is predicted to gain under 4 meV more in the first or 8 meV in the second, and that gain is counted. One that runs out of steps may have up to 50 meV left. The size correction (after Kumagai and Oba) uses a static permittivity of 15.1 to 16.4 by axis.", "This Li has no valence electron left to give once the defect's charge is −1, so at +1 the further holes are on the host's atoms. Only the nearest neighbours are listed, so longer bonds may be left out."], "caution": "The crystal's structure or ground state is in some doubt; see the notes after the results.", "values": {"host_band_gap_eV": 1.26, "stable_charges": [1, -1], "transition_levels": [{"charges": "+1/-1", "above_valence_band_eV": 0.31, "below_conduction_band_eV": 0.95}], "formation_energy_with_fermi_level_at_valence_band_top_eV": {"+1": 0.38, "-1": 1.01}, "formation_energy_with_fermi_level_in_mid_gap_eV": 0.38, "growth_for_these_energies": {"favours_the_defect": "most", "chemical_potentials_from_elements_at_0_K_eV": {"Li": -2.27, "Zn": -1.96}, "in_equilibrium_with": ["the phases into which the crystal would decompose, in its place", "elemental S", "solid ZnS from the Materials Project", "solid Li₂S from the Materials Project"]}}, "structure": {"cell": {"a": 12.163, "b": 7.035, "c": 6.626}, "sites": [["Hg", "8b", 0.1621, 0.1712, 0], ["Zn", "4a", 0, 0.3397, 0.4985], ["S", "4a", 0, 0.3579, 0.8524], ["S", "8b", 0.1558, 0.1774, 0.3876]], "relaxed_in": "r²SCAN", "starting_structure": "a calculated one from the Alexandria database"}, "ground_state": {"method": "r²SCAN", "program": "our DFT code", "energy_above_hull_meV_per_atom": 27, "magnetic_order": "none"}, "notes_on_the_results": {"notes": ["Aligned by the mean electrostatic potential, HSE06's valence-band top lies 0.38 eV below r²SCAN's, and its conduction-band bottom 0.24 eV above r²SCAN's, whose gap is 0.64 eV with the supercell's settings. These values leave out spin–orbit coupling, which narrows the ground state's gap by 0.02 eV. Unless it is said below, a deep level stays put while those edges move, so its depth changes by that edge's shift.", "The level (+1/−1) takes more than one electron at once (negative U), and there the charge 0 lies 0.28 eV higher by a hydrogen-like estimate.", "At a charge of −1, it has 4 S at 2.38 Å, where Zn had 4 S at 2.34 Å. At a charge of +1, it has 4 S at 2.28 to 2.39 Å, where Zn had 4 S at 2.34 Å, and lies 0.4 Å off the site, and 2 S atoms have moved 0.8 to 1.0 Å off their sites, and two S have formed a bond of 2.10 Å.", "These energies put the crystal 27 meV per atom above its competing phases of other formulas, which is within the functional's error, so it is taken as level with them, which narrows the chemical potentials' range or fixes them.", "With the Fermi level less than 0.25 eV below the conduction-band bottom its energy is below zero, so it would form until it had pushed the Fermi level back.", "The remaining notes are on the crystal's structure and ground state.", "Without spin–orbit coupling, a narrow gap in r²SCAN of a compound of Sb, Te, Hg or Tl can be too wide as well as too narrow."]}, "run_times": {"this_property": ["Our DFT code, r²SCAN single point (12 atoms, 36 k-points): 11 s on 4 vCPUs (AMD EPYC).", "Our DFT code, HSE06 single point (12 atoms, 64 k-points): 1.7 min on 16 vCPUs (AMD EPYC).", "Our DFT code, r²SCAN single point with band energies (12 atoms, 64 k-points, bands at 4 k-points): 15 s on 4 vCPUs (AMD EPYC).", "Our DFT code, r²SCAN DFPT Γ-point phonons, permittivity and Born charges with their ground state (12 atoms, 126 k-points, further k-points of its own for the field's response): 1.8 min on 16 vCPUs (AMD EPYC).", "pydefect, finite-size charge corrections, 8 runs: 2 to 3 s each on 4 vCPUs (AMD EPYC), summing to 18 s.", "Its runs, timed or not, include those on the perfect crystal, and any on an element, but not those behind its hull of competing phases."]}}